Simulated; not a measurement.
{"formula": "SrMnO3", "space_group": "P6_3/mmc", "property": "shifts of the vibrations at Γ with pressure", "method": {"name": "harmonic modes at Γ, from force constants by displacements in r²SCAN+U, in cells with 2% less and more volume, with the shape and atoms relaxed, in the same magnetic order", "program": "The DFT code, with our own scripts for the modes and their slopes", "known_error": "We haven't tested a magnet's slopes against measurement, but in 14 insulators without moments, half of 62 measured slopes, all under 10 cm⁻¹ per GPa, were met within 0.4."}, "notes": ["A Grüneisen parameter is −d ln ν/d ln V, and a slope is that times the frequency over the bulk modulus, both at zero pressure and 0 K.", "A line whose frequency is imaginary or zero is given no shift.", "In our tests, two codes' Grüneisen parameters differed by up to 0.15 for lines above 170 cm⁻¹, and mostly by up to 0.4 for those from 90 to 150, and none under 90 was compared. For a line near 90 cm⁻¹ that pressure softens fast, they were −5.9 and −4.4.", "Polar modes are taken at their transverse frequencies.", "A negative frequency is an imaginary one.", "The remaining notes are on the crystal's structure and ground state.", "In our tests on oxides, the gap in r²SCAN with a U missed measured ones by 0.5 eV on average, and was about as often too wide as too narrow.", "r²SCAN+U can choose the wrong magnetic order, or give one to a crystal that really has none."], "caution": "Some of these results are doubtful; see the notes after them.", "structure": {"cell": {"a": 5.427, "c": 13.398}, "sites": [["Sr", "2b", 0, 0, 0.25], ["Sr", "4f", "1/3", "2/3", 0.0886], ["Mn", "2a", 0, 0, 0], ["Mn", "4f", "1/3", "2/3", 0.6565], ["O", "6h", 0.5145, 0.029, 0.25], ["O", "12k", 0.1647, 0.3294, 0.5811]], "relaxed_in": "r²SCAN+U (U = 1.7 eV on Mn)", "starting_structure": "a calculated one from the Materials Project"}, "values": {"highest_mode_slope_cm-1_per_GPa": null, "highest_mode_gruneisen_parameter": null, "least_gruneisen_parameter_of_modes_from_50_cm-1": null, "modes": [{"frequency_cm-1": -34, "symmetry": "E1g", "allowed_in": "Raman", "gruneisen_parameter": null, "slope_cm-1_per_GPa": null, "kinetic_energy_and_motion": "O 88%"}, {"frequency_cm-1": -17, "symmetry": "A2g", "allowed_in": "neither Raman nor infrared", "gruneisen_parameter": null, "slope_cm-1_per_GPa": null, "kinetic_energy_and_motion": "O 100%"}, {"frequency_cm-1": 69, "symmetry": "E2g", "allowed_in": "Raman", "gruneisen_parameter": null, "slope_cm-1_per_GPa": null, "kinetic_energy_and_motion": "O 68%, Sr 24%"}, {"frequency_cm-1": 73, "symmetry": "E2u", "allowed_in": "neither Raman nor infrared", "gruneisen_parameter": null, "slope_cm-1_per_GPa": null, "kinetic_energy_and_motion": "Sr 46%, O 29%, Mn 24%"}, {"frequency_cm-1": 110, "symmetry": "B2g", "allowed_in": "neither Raman nor infrared", "gruneisen_parameter": null, "slope_cm-1_per_GPa": null, "kinetic_energy_and_motion": "O 100%"}, {"frequency_cm-1": 110, "symmetry": "B2u", "allowed_in": "neither Raman nor infrared", "gruneisen_parameter": null, "slope_cm-1_per_GPa": null, "kinetic_energy_and_motion": "Sr 98%"}, {"frequency_cm-1": 110, "symmetry": "B1g", "allowed_in": "neither Raman nor infrared", "gruneisen_parameter": null, "slope_cm-1_per_GPa": null, "kinetic_energy_and_motion": "Sr 97%"}, {"frequency_cm-1": 111, "symmetry": "E2g", "allowed_in": "Raman", "gruneisen_parameter": null, "slope_cm-1_per_GPa": null, "kinetic_energy_and_motion": "Sr 60%, O 37%"}, {"frequency_cm-1": 118, "symmetry": "A2u", "allowed_in": "infrared", "gruneisen_parameter": null, "slope_cm-1_per_GPa": null, "kinetic_energy_and_motion": "Sr 80%"}, {"frequency_cm-1": 119, "symmetry": "A1g", "allowed_in": "Raman", "gruneisen_parameter": null, "slope_cm-1_per_GPa": null, "kinetic_energy_and_motion": "Sr 99%"}, {"frequency_cm-1": 138, "symmetry": "B1g", "allowed_in": "neither Raman nor infrared", "gruneisen_parameter": null, "slope_cm-1_per_GPa": null, "kinetic_energy_and_motion": "Sr 99%"}, {"frequency_cm-1": 139, "symmetry": "A2u", "allowed_in": "infrared", "gruneisen_parameter": null, "slope_cm-1_per_GPa": null, "kinetic_energy_and_motion": "Sr 72%, O 16%"}, {"frequency_cm-1": 140, "symmetry": "E1u", "allowed_in": "infrared", "gruneisen_parameter": null, "slope_cm-1_per_GPa": null, "kinetic_energy_and_motion": "Sr 97%"}, {"frequency_cm-1": 140, "symmetry": "E1g", "allowed_in": "Raman", "gruneisen_parameter": null, "slope_cm-1_per_GPa": null, "kinetic_energy_and_motion": "Sr 93%"}, {"frequency_cm-1": 149, "symmetry": "E2g", "allowed_in": "Raman", "gruneisen_parameter": null, "slope_cm-1_per_GPa": null, "kinetic_energy_and_motion": "Sr 98%"}, {"frequency_cm-1": 158, "symmetry": "E2u", "allowed_in": "neither Raman nor infrared", "gruneisen_parameter": null, "slope_cm-1_per_GPa": null, "kinetic_energy_and_motion": "Sr 52%, O 35%"}, {"frequency_cm-1": 161, "symmetry": "E1u", "allowed_in": "infrared", "gruneisen_parameter": null, "slope_cm-1_per_GPa": null, "kinetic_energy_and_motion": "Sr 53%, O 28%, Mn 18%"}, {"frequency_cm-1": 192, "symmetry": "B1u", "allowed_in": "neither Raman nor infrared", "gruneisen_parameter": null, "slope_cm-1_per_GPa": null, "kinetic_energy_and_motion": "O 100%"}, {"frequency_cm-1": 209, "symmetry": "E2g", "allowed_in": "Raman", "gruneisen_parameter": null, "slope_cm-1_per_GPa": null, "kinetic_energy_and_motion": "O 45%, Mn 38%, Sr 17%"}, {"frequency_cm-1": 216, "symmetry": "B1g", "allowed_in": "neither Raman nor infrared", "gruneisen_parameter": null, "slope_cm-1_per_GPa": null, "kinetic_energy_and_motion": "Mn 66%, O 32%"}, {"frequency_cm-1": 224, "symmetry": "E1u", "allowed_in": "infrared", "gruneisen_parameter": null, "slope_cm-1_per_GPa": null, "kinetic_energy_and_motion": "O 87%"}, {"frequency_cm-1": 234, "symmetry": "B2u", "allowed_in": "neither Raman nor infrared", "gruneisen_parameter": null, "slope_cm-1_per_GPa": null, "kinetic_energy_and_motion": "Mn 62%, O 38%"}, {"frequency_cm-1": 249, "symmetry": "A1u", "allowed_in": "neither Raman nor infrared", "gruneisen_parameter": null, "slope_cm-1_per_GPa": null, "kinetic_energy_and_motion": "O 100%"}, {"frequency_cm-1": 266, "symmetry": "A2g", "allowed_in": "neither Raman nor infrared", "gruneisen_parameter": null, "slope_cm-1_per_GPa": null, "kinetic_energy_and_motion": "O 100%"}, {"frequency_cm-1": 277, "symmetry": "E2u", "allowed_in": "neither Raman nor infrared", "gruneisen_parameter": null, "slope_cm-1_per_GPa": null, "kinetic_energy_and_motion": "O 56%, Mn 43%"}, {"frequency_cm-1": 289, "symmetry": "B1u", "allowed_in": "neither Raman nor infrared", "gruneisen_parameter": null, "slope_cm-1_per_GPa": null, "kinetic_energy_and_motion": "O 100%"}, {"frequency_cm-1": 306, "symmetry": "E2u", "allowed_in": "neither Raman nor infrared", "gruneisen_parameter": null, "slope_cm-1_per_GPa": null, "kinetic_energy_and_motion": "O 78%, Mn 21%"}, {"frequency_cm-1": 310, "symmetry": "E1u", "allowed_in": "infrared", "gruneisen_parameter": null, "slope_cm-1_per_GPa": null, "kinetic_energy_and_motion": "O 82%, Mn 18%"}, {"frequency_cm-1": 313, "symmetry": "E1g", "allowed_in": "Raman", "gruneisen_parameter": null, "slope_cm-1_per_GPa": null, "kinetic_energy_and_motion": "Mn 83%, O 16%"}, {"frequency_cm-1": 315, "symmetry": "A2u", "allowed_in": "infrared", "gruneisen_parameter": null, "slope_cm-1_per_GPa": null, "kinetic_energy_and_motion": "O 54%, Mn 46%"}, {"frequency_cm-1": 350, "symmetry": "A2u", "allowed_in": "infrared", "gruneisen_parameter": null, "slope_cm-1_per_GPa": null, "kinetic_energy_and_motion": "Mn 76%, O 22%"}, {"frequency_cm-1": 354, "symmetry": "E1u", "allowed_in": "infrared", "gruneisen_parameter": null, "slope_cm-1_per_GPa": null, "kinetic_energy_and_motion": "Mn 63%, O 36%"}, {"frequency_cm-1": 383, "symmetry": "A1g", "allowed_in": "Raman", "gruneisen_parameter": null, "slope_cm-1_per_GPa": null, "kinetic_energy_and_motion": "O 63%, Mn 37%"}, {"frequency_cm-1": 384, "symmetry": "E2u", "allowed_in": "neither Raman nor infrared", "gruneisen_parameter": null, "slope_cm-1_per_GPa": null, "kinetic_energy_and_motion": "Mn 89%"}, {"frequency_cm-1": 385, "symmetry": "E1g", "allowed_in": "Raman", "gruneisen_parameter": null, "slope_cm-1_per_GPa": null, "kinetic_energy_and_motion": "O 94%"}, {"frequency_cm-1": 388, "symmetry": "E2g", "allowed_in": "Raman", "gruneisen_parameter": null, "slope_cm-1_per_GPa": null, "kinetic_energy_and_motion": "O 97%"}, {"frequency_cm-1": 411, "symmetry": "B1g", "allowed_in": "neither Raman nor infrared", "gruneisen_parameter": null, "slope_cm-1_per_GPa": null, "kinetic_energy_and_motion": "O 95%"}, {"frequency_cm-1": 426, "symmetry": "B2u", "allowed_in": "neither Raman nor infrared", "gruneisen_parameter": null, "slope_cm-1_per_GPa": null, "kinetic_energy_and_motion": "O 70%, Mn 30%"}, {"frequency_cm-1": 443, "symmetry": "B2u", "allowed_in": "neither Raman nor infrared", "gruneisen_parameter": null, "slope_cm-1_per_GPa": null, "kinetic_energy_and_motion": "Mn 86%"}, {"frequency_cm-1": 444, "symmetry": "A1g", "allowed_in": "Raman", "gruneisen_parameter": null, "slope_cm-1_per_GPa": null, "kinetic_energy_and_motion": "O 50%, Mn 49%"}, {"frequency_cm-1": 447, "symmetry": "E2g", "allowed_in": "Raman", "gruneisen_parameter": null, "slope_cm-1_per_GPa": null, "kinetic_energy_and_motion": "O 77%, Mn 23%"}, {"frequency_cm-1": 453, "symmetry": "E1u", "allowed_in": "infrared", "gruneisen_parameter": null, "slope_cm-1_per_GPa": null, "kinetic_energy_and_motion": "O 69%, Mn 31%"}, {"frequency_cm-1": 457, "symmetry": "E1g", "allowed_in": "Raman", "gruneisen_parameter": null, "slope_cm-1_per_GPa": null, "kinetic_energy_and_motion": "O 98%; stretches Mn–O"}, {"frequency_cm-1": 459, "symmetry": "E2u", "allowed_in": "neither Raman nor infrared", "gruneisen_parameter": null, "slope_cm-1_per_GPa": null, "kinetic_energy_and_motion": "O 92%; stretches Mn–O"}, {"frequency_cm-1": 495, "symmetry": "A2u", "allowed_in": "infrared", "gruneisen_parameter": null, "slope_cm-1_per_GPa": null, "kinetic_energy_and_motion": "O 79%, Mn 21%; stretches Mn–O"}, {"frequency_cm-1": 548, "symmetry": "E1u", "allowed_in": "infrared", "gruneisen_parameter": null, "slope_cm-1_per_GPa": null, "kinetic_energy_and_motion": "O 75%, Mn 25%; stretches Mn–O"}, {"frequency_cm-1": 561, "symmetry": "E2g", "allowed_in": "Raman", "gruneisen_parameter": null, "slope_cm-1_per_GPa": null, "kinetic_energy_and_motion": "O 78%, Mn 21%; stretches Mn–O"}, {"frequency_cm-1": 568, "symmetry": "E2u", "allowed_in": "neither Raman nor infrared", "gruneisen_parameter": null, "slope_cm-1_per_GPa": null, "kinetic_energy_and_motion": "O 98%; stretches Mn–O"}, {"frequency_cm-1": 587, "symmetry": "E1u", "allowed_in": "infrared", "gruneisen_parameter": null, "slope_cm-1_per_GPa": null, "kinetic_energy_and_motion": "O 96%; stretches Mn–O"}, {"frequency_cm-1": 607, "symmetry": "E1g", "allowed_in": "Raman", "gruneisen_parameter": null, "slope_cm-1_per_GPa": null, "kinetic_energy_and_motion": "O 98%; stretches Mn–O"}, {"frequency_cm-1": 613, "symmetry": "E2g", "allowed_in": "Raman", "gruneisen_parameter": null, "slope_cm-1_per_GPa": null, "kinetic_energy_and_motion": "O 97%; stretches Mn–O"}, {"frequency_cm-1": 625, "symmetry": "B1g", "allowed_in": "neither Raman nor infrared", "gruneisen_parameter": null, "slope_cm-1_per_GPa": null, "kinetic_energy_and_motion": "O 77%, Mn 22%; stretches Mn–O"}, {"frequency_cm-1": 664, "symmetry": "A1g", "allowed_in": "Raman", "gruneisen_parameter": null, "slope_cm-1_per_GPa": null, "kinetic_energy_and_motion": "O 92%; stretches Mn–O"}, {"frequency_cm-1": 664, "symmetry": "B2u", "allowed_in": "neither Raman nor infrared", "gruneisen_parameter": null, "slope_cm-1_per_GPa": null, "kinetic_energy_and_motion": "O 90%; stretches Mn–O"}, {"frequency_cm-1": 701, "symmetry": "A2u", "allowed_in": "infrared", "gruneisen_parameter": null, "slope_cm-1_per_GPa": null, "kinetic_energy_and_motion": "O 94%; stretches Mn–O"}, {"frequency_cm-1": 795, "symmetry": "B2u", "allowed_in": "neither Raman nor infrared", "gruneisen_parameter": null, "slope_cm-1_per_GPa": null, "kinetic_energy_and_motion": "O 87%; stretches Mn–O"}, {"frequency_cm-1": 813, "symmetry": "B1g", "allowed_in": "neither Raman nor infrared", "gruneisen_parameter": null, "slope_cm-1_per_GPa": null, "kinetic_energy_and_motion": "O 96%; stretches Mn–O"}, {"frequency_cm-1": 818, "symmetry": "A1g", "allowed_in": "Raman", "gruneisen_parameter": null, "slope_cm-1_per_GPa": null, "kinetic_energy_and_motion": "O 95%; stretches Mn–O"}], "bulk_modulus_GPa": 156, "percent_change_of_axes_for_1_percent_of_volume": {"a": 0.34, "c": 0.32}}, "measured": ["Measured: bulk modulus 143.7 GPa (6-layer polytype, powder, synchrotron XRD in diamond anvil cell)."], "ground_state": {"method": "r²SCAN+U", "program": "dft", "energy_above_hull_meV_per_atom": 7, "magnetic_order": "antiferromagnetic"}, "notes_on_the_results": {"notes": ["An imaginary frequency means that in r²SCAN+U the crystal would distort along that vibration. Moving the atoms along the vibration at 34i cm⁻¹ would lower the space group to C2/c or C2/m, or further, depending on how its components are combined.", "No shift counts as a value, since the structure is unstable as calculated.", "Its harmonic spectrum, by frozen waves, has a mode of 35i cm⁻¹ at Γ, so the crystal may distort at 0 K, and all of this is for the undistorted structure.", "The remaining notes are on the crystal's structure and ground state.", "The crystal lies 7 meV per atom above another structure of this formula, one from the Materials Project in space group C222_1."]}, "run_times": {"this_property": ["r²SCAN+U relaxation in a fixed cell, 5 runs (30 atoms, 147 k-points, spin-polarised): from 27 s (2 steps) to 51 s (5 steps) on 16 vCPUs (AMD EPYC), summing to 3.1 min.", "r²SCAN+U finite-difference Γ-point phonons with their ground state, 3 runs (30 atoms, 50 k-points, spin-polarised): 4.8 to 17 min each on 16 vCPUs, summing to 29 min.", "Together these used 8.4 vCPU-hours."]}}